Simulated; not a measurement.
{"formula": "Nd2Ir2O7", "space_group": "Fd-3m", "property": "band gap", "method": {"name": "HSE06, without phonons or spin–orbit coupling", "program": "our DFT code", "known_error": "In our tests HSE06 and r²SCAN disagreed on which magnets are half-metals, as on Co₂MnSi and Co₂FeSi, and we have no test of one spin's gap against measurement."}, "notes": ["HSE06 exaggerates a metal's splitting of the spins, and can make a half-metal of one that really has no such gap, or no moments.", "The calculation keeps the crystal's symmetry, so it could miss a gap that needs orbitals or charges to order, or atoms to pair.", "Spin–orbit coupling, which is left out, can open a gap in a partly filled 4d or 5d shell.", "An atomic sphere holds only a third to three quarters of a 4d or 5d ion's spin.", "The remaining notes are on the crystal's structure and ground state.", "Nd is calculated as trivalent, with its 4f electrons held in the core, so their moment and levels are left out. Its PAW file is pslibrary's, regenerated with an added f projector that was set by agreement with VASP.", "Without a U, r²SCAN can turn an insulating oxide or halide with moments into a metal.", "r²SCAN can give a metal moments that are too large, or that the real one lacks, and can choose the wrong order."], "caution": "The crystal's structure or ground state is in some doubt; see the notes after the results.", "structure": {"origin_choice": 2, "cell": {"a": 10.395}, "sites": [["Nd", "16c", 0, 0, 0], ["Ir", "16d", 0.5, 0.5, 0.5], ["O", "8a", 0.125, 0.125, 0.125], ["O", "48f", 0.4186, 0.125, 0.125]], "relaxed_in": "r²SCAN", "starting_structure": "a calculated one from the Materials Project"}, "values": {"band_gap_eV": 0.0, "sizes_of_the_largest_moments_within_atomic_spheres_μB": {"Ir": 0.52}}, "measured": ["The measured band gap is 0.045 eV, below its metal–insulator transition, at 5 K, from optical spectra, taken here to be of the form with space group Fd-3m (quoted by Kumar et al., arXiv:2406.18971, 2024). The calculation holds the 4f electrons of Nd in the core, and so leaves out their levels, which may set a measured gap.", "A measured gap includes the effects of vibrations and of spin–orbit coupling, which usually narrow it, and an optical one is lower again by the exciton's binding. Where the gap is indirect, a value that isn't said to be direct or indirect may be the lowest direct gap.", "Measured: band gap 0.04 eV (pyrochlore, 5 K, optical conductivity).", "Measured: ordered moment 0.34 μB (pyrochlore, powder, for Ir).", "Measured: ordered moment 0.34 μB (for Ir, at 1.8 K, by neutron diffraction, on a powder)."], "ground_state": {"method": "r²SCAN", "program": "our DFT code", "energy_above_hull_meV_per_atom": 1, "band_gap_eV": 0.0, "magnetic_order_without_4f_moments": "ferromagnetic", "kind_of_order_is_decided_in_this_method": false}, "notes_on_the_results": {"notes": ["It is a half-metal in HSE06: the majority spin has a gap of 3.26 eV, with the Fermi level about 0.7 eV above the gap's lower edge.", "In r²SCAN it isn't a half-metal.", "The remaining notes are on the crystal's structure and ground state.", "The magnetic order is undecided, since the lowest states are too close to rank with confidence.", "The Ir ions lie on a symmetry axis and, by a rough count from the net moment, may have their d level partly filled, and no run started from a Jahn–Teller distortion that alternates from ion to ion. So r²SCAN could have missed a gap that needs such a distortion, or an order of the orbitals or charges.", "The ground state leaves out spin–orbit coupling, which is strong on Ir, and can change or remove the moments, and with them the order and any gap.", "A further run with spin–orbit coupling ended with markedly other moments than the ground state's, which may or may not be the coupling's doing."]}, "run_times": {"this_property": ["Our DFT code, HSE06 single point with band energies, with its SCF unconverged (22 atoms, 4×4×4 k-mesh, bands at 3 k-points, spin-polarised): 1.9 min on 16 vCPUs (AMD EPYC).", "Our DFT code, HSE06 single point with band energies (22 atoms, 4×4×4 k-mesh, bands at 3 k-points, spin-polarised): 7.2 min on 16 vCPUs (AMD EPYC).", "Our DFT code, PBEsol+U single point (22 atoms, 2×2×2 k-mesh, spin-polarised): 13 s on 4 vCPUs (AMD EPYC).", "Our DFT code, HSE06 single point (22 atoms, 4×4×4 k-mesh, spin-polarised): 89 s on 16 vCPUs (AMD EPYC).", "Together these used 2.8 vCPU-hours."]}}